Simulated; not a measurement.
{"formula": "K2Pt(IO3)6", "space_group": "R-3", "property": "Seebeck coefficient against doping and temperature", "of": {"carriers": "electrons"}, "method": {"name": "Boltzmann equation at a constant relaxation time, on HSE06's bands with spin–orbit coupling, as our own script fitted them to its levels and r²SCAN's", "program": "The DFT code and BoltzTraP2 26.3.1", "known_error": "In our only tests with gaps over 1 eV in r²SCAN, on three oxides and TiCoSb, whose gaps reach 2.2 eV, it fell short of all 14 measured coefficients, typically by a third."}, "notes": ["BoltzTraP2 interpolated the bands from 41 k-points that symmetry leaves distinct, and misses further points near the edges by about 2 meV.", "Each mass is that of one parabolic band with as many electrons and the same conductivity or Seebeck coefficient.", "The values without an axis are for grains of all orientations side by side.", "While one sign of carrier conducts, the coefficient depends on how the relaxation time changes with energy, and not on its length. The second set of values has scattering in proportion to the density of states, which in doped crystals missed measurements by more, nearly always falling short, and sometimes had the wrong sign.", "Doping only moves the Fermi level in the static crystal's bands, which is crude at 10²¹ per cm³. Phonon drag and polarons are left out, and whether the crystal can be so doped or so heated isn't calculated.", "The remaining notes are on the crystal's structure and ground state.", "In our tests on compounds of Rh, Ir, Pd, Pt or Au with oxygen or a halogen, the gap in r²SCAN was typically 30 to 50% narrower than HSE06's, which may itself be too wide.", "With spin–orbit coupling a gap in r²SCAN is usually too narrow, so it needn't be nearer the real one than the gap without."], "caution": "Some of these results are doubtful; see the notes after them.", "values": {"net_doping_per_cm3": [1e+18, 1e+19, 1e+20, 1e+21], "seebeck_coefficient_microvolt_per_K": {"300 K": [-730, -532, -336, -152], "600 K": [-802, -604, -406, -210], "900 K": [-841, -642, -444, -247]}, "seebeck_coefficient_with_scattering_by_density_of_states_microvolt_per_K": {"300 K": [-650, -453, -260, -115], "600 K": [-864, -666, -471, -302], "900 K": [-927, -728, -531, -336]}, "seebeck_coefficient_by_axis_microvolt_per_K": {"a": {"300 K": [-724, -526, -330, -148], "600 K": [-803, -605, -407, -212], "900 K": [-845, -647, -448, -252]}, "c": {"300 K": [-748, -550, -354, -163], "600 K": [-800, -602, -403, -204], "900 K": [-828, -629, -431, -232]}}, "conductivity_over_relaxation_time_1e18_per_ohm_m_s": {"300 K": [0.0026, 0.026, 0.25, 2.0], "600 K": [0.0016, 0.016, 0.16, 1.5], "900 K": [0.0014, 0.014, 0.14, 1.3]}, "conductivity_over_relaxation_time_by_axis_1e18_per_ohm_m_s": {"a": {"300 K": [0.0029, 0.029, 0.28, 2.2], "600 K": [0.0018, 0.018, 0.18, 1.6], "900 K": [0.0016, 0.016, 0.16, 1.5]}, "c": {"300 K": [0.0019, 0.019, 0.18, 1.6], "600 K": [0.0013, 0.013, 0.13, 1.2], "900 K": [0.001, 0.01, 0.1, 0.98]}}, "fermi_level_above_the_conduction_band_bottom_eV": {"300 K": [-0.16, -0.1, -0.04, 0.03], "600 K": [-0.38, -0.26, -0.14, -0.02], "900 K": [-0.61, -0.44, -0.26, -0.07]}, "conductivity_mass_in_electron_masses": {"300 K": [11, 11, 11, 14], "600 K": [17, 17, 17, 19], "900 K": [20, 20, 20, 21]}, "seebeck_mass_in_electron_masses": {"300 K": [6.2, 6.2, 6.3, 6.2], "600 K": [5.5, 5.5, 5.4, 5.2], "900 K": [4.9, 4.9, 4.9, 4.8]}, "highest_power_factor_over_relaxation_time_1e10_W_per_m_K2_s": {"300 K": 4.8, "600 K": 6.6, "900 K": 8.1}, "doping_at_that_power_factor_per_cm3": {"300 K": 7e+20, "600 K": 1e+21, "900 K": 1e+21}, "seebeck_coefficient_at_that_power_factor_microvolt_per_K": {"300 K": -181, "600 K": -210, "900 K": -247}, "gap_of_these_bands_eV": 3.93}, "structure": {"cell": {"a": 11.241, "c": 11.403}, "sites": [["K", "6c", 0, 0, 0.3247], ["Pt", "3a", 0, 0, 0], ["I", "18f", 0.0182, 0.4093, 0.7749], ["O", "18f", 0.0536, 0.5716, 0.3607], ["O", "18f", 0.0744, 0.9121, 0.108], ["O", "18f", 0.0672, 0.5399, 0.119]], "relaxed_in": "r²SCAN", "starting_structure": "a calculated one from the Materials Cloud three-dimensional crystals database, as copied in the data set Massive Atomic Diversity"}, "ground_state": {"method": "r²SCAN", "program": "dft", "energy_above_hull_meV_per_atom": 0, "magnetic_order": "none"}, "notes_on_the_results": {"notes": ["The electrons are so heavy that they may hop rather than move in bands, which the calculation assumes.", "The bands are r²SCAN's, corrected by a fit to HSE06's own levels at 40 k-points. Near the edges the fit misses a point that is left out of it by about 8 meV, on average.", "The bands have a gap of 3.93 eV, against a gap of 2.73 eV in r²SCAN with spin–orbit coupling.", "Within 0.3 eV of their bottom, the conduction bands have minima at the zone-boundary point k = (0, 1, 0.5) (one valley) and at the zone-boundary point k = (0, 1, 0.5) (one valley, shared by 2 bands, 0.07 eV higher). Here k is in the reciprocal axes of the conventional cell. Valleys with a barrier of under 15 meV between them count as one.", "The highest power factor is sought among the dopings of 10¹⁷ to 10²¹ per cm³ that give the coefficient the carriers' own sign, and leave the Fermi level within 0.5 eV of the gap. At 600 and 900 K it is still rising at one of those limits."]}, "run_times": {"this_property": ["r²SCAN+SOC single point with band energies, 4 runs (27 atoms, 3×3×3 k-mesh): from 27 s (bands at 6 k-points) to 53 s (bands at 40 k-points) on 16 vCPUs, summing to 2.9 min.", "Gaussian-process model of a hybrid's correction to the bands, 4 runs: 1 s each on 4 vCPUs (Intel Xeon), summing to 4 s.", "HSE06+SOC single point with band energies, 6 runs (27 atoms, 3×3×3 k-mesh, light settings): from 5.8 min to 9.7 min (both of those: bands at 6 k-points) on 16 vCPUs (Intel Xeon), summing to 44 min.", "BoltzTraP2, band interpolation and Boltzmann transport (27 atoms, 16 bands, 41 irreducible k-points): 4 s on 4 vCPUs (Intel Xeon).", "BoltzTraP2, band interpolation and search for valleys (27 atoms, 16 bands, 41 irreducible k-points): 2 s on 4 vCPUs (Intel Xeon).", "Together these used 12 vCPU-hours."]}}